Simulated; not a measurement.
{"series": "I on P's site in different crystals", "what_changes": "the host, in order of its band gap", "about": "These values are gathered from the members' own records, and the series may have further members that aren't given here. A pair of members is compared in the methods that have both. The methods disagree on it if two put it in opposite orders, each by more than any stated margin, and it's otherwise too close to tell if one is within that margin. Signs are counted likewise. A percentage is null where the mean size is within the margin. Agreement between methods doesn't show that they're right.", "quantities": [{"quantity": "the donor level, at which it stops being positive, in eV below the conduction-band bottom", "methods_and_checks": ["Each member is one guest atom in a supercell at one k-point, corrected for the cell's size, and usually by a larger cell in r²SCAN, which in narrow gaps has four. With VASP its structures were searched for in PBEsol and relaxed in r²SCAN, with rVV10 where that is named. The hybrids HSE06 and DD-RSH-CAM, in our DFT code, start mainly from those and from each other's, and r²SCAN's levels are set against HSE06's band edges, so the three aren't independent. Spin–orbit coupling is left out. Where an element has several sites, members may be on different ones. A value that isn't settled is left out, and the members' own records have further doubts. On 104 measured levels r²SCAN was 14% of the gap off on average, which passed our mark. It missed on 3d metals on a site and in Ge. On 105 measured levels HSE06 was 13% of the gap off on average, which passed our mark. It missed on 3d metals on a site, on interstitials and in Ge. On 98 measured levels DD-RSH-CAM was 16% of the gap off on average, which passed our mark. It missed on 3d metals on a site, on interstitials, in Ge, on single acceptors, on interstitial hydrogen and on 3d metals. The tests of the method as it's run here weren't blind: the calculation, and our rules for which values count, were refined after results on those cases had been seen, though nothing was fitted to them. In earlier blind tests against measurement, all three passed our mark on hydrogen and missed it on single donors, and r²SCAN passed it on 3d metals and missed it on single acceptors. A level in the gap is never negative, so the tally of signs says nothing here."], "members": [{"member": "In4AsP3 (P-43m)", "note": "A hydrogen-like model gives it in each method.", "r²SCAN+rVV10": 0.01, "HSE06": 0.0, "DD-RSH-CAM": 0.0}, {"member": "InP (F-43m)", "note": "A hydrogen-like model gives it in each method.", "r²SCAN+rVV10": 0.01, "HSE06": 0.0, "DD-RSH-CAM": 0.0}, {"member": "GaP (F-43m)", "r²SCAN": 0.51, "HSE06": 0.46, "DD-RSH-CAM": 0.48}, {"member": "Ga3AlP4 (P-43m)", "note": "It is (+2/0) in r²SCAN. A spread carrier makes it less sure in HSE06. It isn't settled in DD-RSH-CAM.", "r²SCAN": 0.54, "HSE06": 0.46}, {"member": "InAlP2 (P-4m2)", "note": "It is (+2/0) in each method.", "r²SCAN": 0.47, "HSE06": 0.46, "DD-RSH-CAM": 0.51}, {"member": "AlP (F-43m)", "r²SCAN": 0.15, "HSE06": 0.17, "DD-RSH-CAM": 0.28}, {"member": "GaAl3P4 (P-43m)", "note": "It is (+2/0) in r²SCAN and HSE06. It isn't settled in DD-RSH-CAM.", "r²SCAN": 0.5, "HSE06": 0.48}, {"member": "InAl3P4 (P-43m)", "note": "It is (+2/0) in r²SCAN. A spread carrier makes it less sure in HSE06. It isn't settled in DD-RSH-CAM.", "r²SCAN": 0.42, "HSE06": 0.41}], "agreement": {"margin": 0.05, "all methods": {"on_each_member's_sign": {"agree": 6, "disagree": 0, "too_close_to_tell": 2}, "on_each_pair's_order": {"agree": 12, "disagree": 0, "too_close_to_tell": 10}}, "r²SCAN against HSE06": {"on_each_member's_sign": {"agree": 6, "disagree": 0}, "on_each_pair's_order": {"agree": 6, "disagree": 0, "too_close_to_tell": 9}, "mean_difference": 0.025, "mean_absolute_difference_as_percent_of_the_mean_size": 7.8, "mean_absolute_difference_in_changes_between_members_as_percent_of_their_mean_size": 37.1}, "DD-RSH-CAM against HSE06": {"on_each_member's_sign": {"agree": 3, "disagree": 0, "too_close_to_tell": 2}, "on_each_pair's_order": {"agree": 8, "disagree": 0, "too_close_to_tell": 2}, "mean_difference": 0.036, "mean_absolute_difference_as_percent_of_the_mean_size": 16.5, "mean_absolute_difference_in_changes_between_members_as_percent_of_their_mean_size": 19.6}, "r²SCAN+rVV10 against HSE06": {"on_each_member's_sign": {"agree": 0, "disagree": 0, "too_close_to_tell": 2}, "on_each_pair's_order": {"agree": 0, "disagree": 0, "too_close_to_tell": 1}, "mean_difference": 0.01, "mean_absolute_difference_as_percent_of_the_mean_size": null, "mean_absolute_difference_in_changes_between_members_as_percent_of_their_mean_size": null}}}, {"quantity": "formation energy from the elements at 0 K, with the Fermi level in mid-gap, in eV", "methods_and_checks": ["The guest comes from its element at 0 K, and any atom that it replaces returns to its own, so no compound limits their chemical potentials. The Fermi level is in the middle of HSE06's gap, and each method has its own lowest charge there. The elements have r²SCAN's structures and magnetic orders in each method, but for weak moments and moves worth under 0.05 eV, and any change that r²SCAN found in a larger supercell is added in each. Unless it's noted otherwise, the r²SCAN and rev-vdW-DF2 values are VASP's, shifted by our DFT code's difference from it on single points in r²SCAN. The HSE06 value comes from the same code and supercells as its levels, with no dispersion forces. The rev-vdW-DF2 value comes from single points in VASP on r²SCAN's structures and spins, at each charge within 0.5 eV of the lowest in r²SCAN. HSE06's and rev-vdW-DF2's formation energies haven't been checked against measurements."], "members": [{"member": "In4AsP3 (P-43m)", "r²SCAN+rVV10": 0.52, "HSE06": 0.52, "rev-vdW-DF2": 0.63}, {"member": "InP (F-43m)", "r²SCAN+rVV10": 0.74, "HSE06": 0.77, "rev-vdW-DF2": 0.87}, {"member": "GaP (F-43m)", "r²SCAN": 2.6, "HSE06": 2.53, "rev-vdW-DF2": 2.56}, {"member": "Ga3AlP4 (P-43m)", "r²SCAN": 2.38, "HSE06": 2.31, "rev-vdW-DF2": 2.35}, {"member": "InAlP2 (P-4m2)", "r²SCAN": 1.85, "HSE06": 1.8, "rev-vdW-DF2": 1.88}, {"member": "AlP (F-43m)", "r²SCAN": 1.9, "HSE06": 1.85, "rev-vdW-DF2": 1.89}, {"member": "GaAl3P4 (P-43m)", "r²SCAN": 2.04, "HSE06": 1.98, "rev-vdW-DF2": 2.02}, {"member": "InAl3P4 (P-43m)", "r²SCAN": 1.92, "HSE06": 1.87, "rev-vdW-DF2": 1.91}], "agreement": {"margin": 0.1, "all methods": {"on_each_member's_sign": {"agree": 8, "disagree": 0}, "on_each_pair's_order": {"agree": 25, "disagree": 0, "too_close_to_tell": 3}}, "rev-vdW-DF2 against HSE06": {"on_each_member's_sign": {"agree": 8, "disagree": 0}, "on_each_pair's_order": {"agree": 25, "disagree": 0, "too_close_to_tell": 3}, "mean_difference": 0.06, "mean_absolute_difference_as_percent_of_the_mean_size": 3.5, "mean_absolute_difference_in_changes_between_members_as_percent_of_their_mean_size": 4.4}, "r²SCAN against HSE06": {"on_each_member's_sign": {"agree": 6, "disagree": 0}, "on_each_pair's_order": {"agree": 12, "disagree": 0, "too_close_to_tell": 3}, "mean_difference": 0.0583, "mean_absolute_difference_as_percent_of_the_mean_size": 2.8, "mean_absolute_difference_in_changes_between_members_as_percent_of_their_mean_size": 3.3}, "r²SCAN+rVV10 against HSE06": {"on_each_member's_sign": {"agree": 2, "disagree": 0}, "on_each_pair's_order": {"agree": 1, "disagree": 0}, "mean_difference": -0.015, "mean_absolute_difference_as_percent_of_the_mean_size": 2.3, "mean_absolute_difference_in_changes_between_members_as_percent_of_their_mean_size": 12.0}}}]}